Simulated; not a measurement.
{"what": "The least recoil energy that knocks F off a surface, as in sputtering and in the ion step of plasma atomic layer etching", "surface": "bare Al(111), then modified (added F: 3 in the cell, or 3.6 per nm²)", "kick": "It's given to the F atom, along the outward normal.", "series": "Other records change the material, its ending, the modifier, its coverage, the kicked atoms or the angle.", "method": "Born–Oppenheimer molecular dynamics in plane-wave PAW DFT, with r²SCAN in VASP, a cutoff of 400 eV and no dipole correction. It has a shifted 2×2 mesh, Gaussian smearing of 0.2 eV, whose free energy it follows, and the PAW files Al and F.", "search": "The kicked atoms are given one common velocity, and the rest start still, at 0 K. Velocity Verlet moves them on VASP's forces, with no thermostat and a time step that keeps each move under about 0.1 Å. As bonds stretch, the electrons are solved again from spin-polarised starts, and a lower state is taken. A trial near the threshold then goes back to about where that state became the lower. The energy that it still gains is added to the outward motion of the kicked atoms and their ligands. A trial ends once the leading atom has turned back, or has come clear, with whatever it carries, by 2.5 Å more than the covalent radii's sum and at least 4 Å, or by 0.8 Å less once it's over the whole slab and pulled by under 0.2 eV/Å. One that does neither in 1.6 ps or 700 steps, or that nears the slab's next image, counts as not leaving. One that is clear counts as leaving if it has energy to spare. That is its kinetic energy along the normal, less the binding that remains and the numerical drift of the total energy, of which a hot molecule, or one with atoms that weren't kicked, is charged only its rise's share. The binding comes from the slab and the fragment calculated apart, each neutral and as it stands. Kicks are tried until one that takes it off and one that doesn't lie within 6%. That assumes that a stronger kick never does less, which can fail where the atom runs into others or can take them with it. Where that seemed likely, a weaker kick was tried too.", "limits": "This is one site and one direction, and counts only the first flight. What leaves is taken to be neutral, and the electrons stay in their lowest state that was found. Their total spin is free to change, which a real flight may be too quick for, and would then cost more. There are no vibrations, which would spread the threshold, and no spin–orbit coupling, which would lower it for a heavy open-shell atom. It isn't the ion energy at which sputtering begins, since an ion passes on only part of its energy, and that has to be turned outwards.", "check_against_measurements": "Three thresholds in r²SCAN were checked against electron-beam damage. A threshold's largest part is the energy to free an atom, which was checked by 24 elements' cohesive energies, without zero-point or spin–orbit terms. In r²SCAN those are a mean of 0.36 eV (6%) off, and the differences between elements 0.51 eV (25%), of which 94% have the right sign. The three thresholds meet the marks that were set beforehand, but those differences miss theirs, of 20%, so a comparison between elemental solids is rough. Its bonds to other elements weren't checked.", "slab": "Al₆₀F₃, over 83 Å². The slab was cut from the bulk crystal, with 5 atomic layers. The lowest 2 are held at the bulk's places. The modified layer is the lowest, in r²SCAN+rVV10 in our DFT code, of those that learned potentials proposed after 6,162 trial structures. A plasma leaves a layer that is less ordered, and often thicker. Its lattice is r²SCAN+rVV10's, from our DFT code. Its free atoms were relaxed in r²SCAN in VASP, to a largest force of 0.04 eV/Å.", "threshold_in_r²SCAN": {"eV": 7.71, "between_eV": [7.329, 7.732], "found": "where the spare energy vanishes, by interpolation", "the_F_leaves_just_above_it_as": "F", "ratio_to_the_frozen_removal_energy": 1.18}, "doubts": ["Some of these results are doubtful; see the notes after them."], "the_kicked_atoms": {"about": "In r²SCAN, before the kick. Bonds are judged by distance, up to 1.25 times the covalent radii's sum, but none is counted between a compound's cations, and only one for an H on a non-metal. Bader's charges scatter by about 0.1 e between like atoms.", "kicked_mass_Da": 19.0, "depth_of_the_F_under_the_highest_atom_Å": 0.0, "bonds_to_the_rest_Å": {"F–Al": [1.65]}, "Bader_charges_e": {"the_kicked_F": -0.85, "mean_of_the_atoms_that_hold_it": {"Al": 1.48}}}, "frozen_removal_energy": {"about": "The energy to take the kicked atoms far away with every atom frozen, theirs and the slab's, as single points on the r²SCAN structure. The slab and the free atoms are each neutral, and each the lowest that a few starting spins led to. The other methods start from r²SCAN's electronic states, and only rVV10 has long-range dispersion. Nothing relaxes, so it's more than a desorption energy.", "eV": {"r²SCAN": 6.55, "r²SCAN+rVV10": 6.57, "PBEsol": 6.73, "RPBE": 6.25}, "the_methods": "agree that it costs energy", "spread_eV": 0.48, "spread_%_of_r²SCAN's": 7.3, "moments_in_r²SCAN_μB": {"free F": 1, "the slab that is left": 0.51}, "note": "The slab that is left has 0.2 μB in PBEsol and 0.4 μB in RPBE."}, "trials_in_r²SCAN": [{"kick_eV": 7.329, "outcome": "F comes clear, but would fall back", "after_fs": 81, "steps_calculated": 39, "highest_rise_Å": 3.33, "kinetic_energy_along_the_normal_eV": 0.48, "binding_that_remains_eV": 1.12, "spare_eV": -0.69, "gained_by_changes_of_spin_state_eV": 0.02, "drift_of_the_total_energy_%_of_the_kick": 0.7}, {"kick_eV": 7.732, "outcome": "F leaves", "after_fs": 65, "steps_calculated": 45, "highest_rise_Å": 3.24, "kinetic_energy_along_the_normal_eV": 1.09, "binding_that_remains_eV": 1.01, "spare_eV": 0.03, "gained_by_changes_of_spin_state_eV": 0.04, "drift_of_the_total_energy_%_of_the_kick": 0.6}, {"kick_eV": 9.473, "outcome": "F leaves", "after_fs": 44, "steps_calculated": 35, "highest_rise_Å": 3.11, "kinetic_energy_along_the_normal_eV": 3.23, "binding_that_remains_eV": 0.92, "spare_eV": 2.26, "gained_by_changes_of_spin_state_eV": 0.02, "drift_of_the_total_energy_%_of_the_kick": 0.6}], "the_slowest_flight_that_left": {"about": "In r²SCAN, after the kick of 7.732 eV. The rise, the kinetic energy and the pull are along the normal, for the centre of mass of the kicked atoms with any ligands that hung on them, less any that have broken away. Their moment is that within the PAW spheres, which hold only part of it.", "columns": ["fs", "rise_Å", "kinetic_energy_eV", "the_cell's_potential_energy_eV", "pull_back_eV_per_Å", "moment_μB"], "rows": [[6.33, 0.54, 6.06, 1.62, 4.07, 0.0], [13.78, 1.07, 4.11, 3.29, 3.21, 0.0], [21.23, 1.51, 2.89, 4.26, 2.34, 0.0], [32.03, 2.03, 1.88, 5.12, 1.49, 0.0], [44.91, 2.55, 1.39, 5.63, 0.67, 0.42], [59.46, 3.07, 1.14, 6.0, 0.33, 0.46]], "hardest_pull_eV_per_Å": 4.12, "at_a_rise_of_Å": 0.45, "as_F_comes_clear": {"angle_from_the_normal_deg": 16, "kinetic_energy_of_its_sideways_motion_eV": 0.09, "kinetic_energy_of_the_slab_eV": 0.49, "largest_move_of_an_atom_of_the_slab_Å": 1.03}}, "least_energy_of_a_particle_that_could_give_the_kick": {"about": "By the kinematics of one elastic head-on collision, from the r²SCAN threshold. They hold only for one direct hit from behind the atom, as by an electron that has crossed a thin foil, and aren't thresholds for a plasma's ions.", "an_ion_eV": {"He": 13.4, "Ne": 7.72, "Ar": 8.83, "Kr": 12.8, "Xe": 17.5}, "an_electron_keV": 62.9}, "tests_of_the_method": {"The frozen removal energy in r²SCAN on a shifted 4×4 mesh": {"eV": 6.53, "difference_eV": -0.02, "difference_%": -0.3}}, "structure": {"about": "In Å, with atoms counted from 0.", "cell": [[9.77, 0.0, 0.0], [-4.885, 8.461, 0.0], [0.0, 0.0, 27.1]], "symbols": ["Al", "Al", "Al", "Al", "Al", "Al", "Al", "Al", "Al", "Al", "Al", "Al", "Al", "Al", "Al", "Al", "Al", "Al", "Al", "Al", "Al", "Al", "Al", "Al", "Al", "Al", "Al", "Al", "Al", "Al", "Al", "Al", "Al", "Al", "Al", "Al", "Al", "Al", "Al", "Al", "Al", "Al", "Al", "Al", "Al", "Al", "Al", "Al", "Al", "Al", "Al", "Al", "Al", "Al", "Al", "Al", "Al", "Al", "Al", "Al", "F", "F", "F"], "positions": [[-1.628, 2.82, 2.0], [-1.628, 5.64, 2.0], [-4.071, 7.051, 2.0], [0.814, 1.41, 2.0], [0.814, 4.23, 2.0], [3.256, 0.0, 2.0], [3.256, 2.82, 2.0], [3.256, 5.64, 2.0], [0.814, 7.051, 2.0], [5.699, 1.41, 2.0], [5.699, 4.23, 2.0], [8.141, 0.0, 2.0], [-0.814, 1.41, 4.303], [-0.814, 4.23, 4.303], [-3.256, 5.64, 4.303], [1.628, 0.0, 4.303], [1.628, 2.82, 4.303], [-0.814, 7.051, 4.303], [4.071, 1.41, 4.303], [4.071, 4.23, 4.303], [1.628, 5.64, 4.303], [6.513, 0.0, 4.303], [6.513, 2.82, 4.303], [4.071, 7.051, 4.303], [-0.005, -0.014, 6.67], [-0.011, 2.823, 6.676], [-2.436, 4.223, 6.69], [-2.439, 7.033, 6.662], [2.445, 1.384, 6.674], [-0.002, 5.62, 6.681], [4.882, -0.016, 6.67], [4.885, 2.807, 6.687], [2.413, 4.21, 6.664], [2.423, 7.046, 6.683], [7.316, 1.402, 6.687], [4.883, 5.63, 6.674], [-4.067, 7.052, 9.007], [0.827, 1.417, 9.033], [-1.621, 2.831, 9.022], [-1.621, 5.658, 9.094], [3.271, -0.04, 9.059], [0.815, 4.24, 9.213], [0.784, 7.019, 9.147], [5.671, 1.381, 9.029], [3.239, 2.799, 9.038], [3.246, 5.641, 9.014], [8.131, -0.009, 9.018], [5.689, 4.234, 9.012], [-3.304, 5.645, 11.341], [1.637, 0.003, 11.34], [-0.824, 1.389, 11.311], [0.187, 4.331, 13.659], [-1.003, 4.183, 11.401], [1.681, 2.801, 11.581], [1.764, 5.74, 11.508], [6.533, 0.04, 11.354], [4.059, 1.383, 11.359], [4.078, 4.243, 11.337], [4.122, 7.089, 11.363], [6.436, 2.789, 11.35], [1.283, 5.703, 13.339], [1.426, 3.061, 13.453], [-0.306, 4.354, 15.231]], "held_atoms": [0, 1, 2, 3, 4, 5, 6, 7, 8, 9, 10, 11, 12, 13, 14, 15, 16, 17, 18, 19, 20, 21, 22, 23], "kicked_atoms": [62], "direction_of_the_kick": [0, 0, 1], "moves_of_over_0.2_Å_by_the_end_of_the_trial_at_7.732_eV": {"Al 51": [0.0, 0.02, 1.03], "Al 53": [-0.08, 0.05, 0.2], "Al 54": [-0.07, -0.03, 0.19], "F 62": [0.46, -0.02, 3.24]}}, "notes_on_the_results": {"doubts": ["At 7.329 eV much binding remained where the trajectory stopped, 1.12 eV (15% of the kick). That usually means that the fragment still shares charge with the slab, which r²SCAN exaggerates. Any further loss to the slab is neglected."]}, "run_times": ["r²SCAN relaxation in VASP (63 atoms): 1,014 s on 32 vCPUs (AMD EPYC).", "single point in VASP (r²SCAN), 8 runs (62 to 63 atoms): 120 to 1,213 s each on 32 vCPUs (AMD EPYC, Intel Xeon).", "single points of a free atom or molecule in VASP, in several spin states (r²SCAN) (1 atoms): 45 s on 16 vCPUs (AMD EPYC).", "a leg of a r²SCAN trajectory in VASP, 5 runs (63 atoms): 1,934 to 6,290 s each on 32 vCPUs (AMD EPYC, Intel Xeon).", "single points in VASP (r²SCAN, r²SCAN+rVV10, PBEsol, RPBE), 2 runs (62 to 63 atoms): 245 to 1,181 s each on 32 vCPUs (AMD EPYC).", "single points of a free atom or molecule in VASP, in several spin states (r²SCAN, r²SCAN+rVV10, PBEsol, RPBE) (1 atoms): 59 s on 16 vCPUs (AMD EPYC).", "r²SCAN single point in VASP, with Bader's charges by critic2 (63 atoms): 133 s on 32 vCPUs (Intel Xeon)."]}